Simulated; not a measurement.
{"series": "Ions by the loss of L from Ni(CO)3L (L neutral), in the gas", "what_changes": "the ligand L", "about": "These values are gathered from the members' own records, and the series may have further members that aren't given here. A pair of members is compared in the methods that have both. The methods disagree on it if two put it in opposite orders, each by more than any stated margin, and it's otherwise too close to tell if one is within that margin. Signs are counted likewise. A percentage is null where the mean size is within the margin. Agreement between methods doesn't show that they're right.", "quantities": [{"quantity": "the threshold at 0 K of dissociative ionisation, in eV", "methods_and_checks": ["A threshold is the least energy that an electron has to bring for the parts at rest, with no barrier or resonance calculated, and a negative one means that the step gives out energy. Single points in PySCF, in a triple-zeta basis with diffuse functions (quadruple zeta for CCSD(T)), on ωB97X-D3(BJ) structures, with a shared spin–orbit shift and, unless the value is vertical, zero-point energy. A member may never have been made. Each ion has the lowest form that any start reached. Other isomers weren't searched for, and may lie lower. The check that follows covers only the members that are marked as within it. On 16 measured thresholds of dissociative ionisation (of halomethanes, three hydrides and three carbonyls), ωB97M-V is off by a mean of 0.25 eV (2.1%), which passes the limit of 3% that was set beforehand, as do its trends."], "members": [{"member": "e⁻ + Ni(C2H4)(CO)3 → Ni(CO)3⁺ + C2H4 + 2 e⁻ (L = C2H4, ethylene)", "note": "ωB97M-V lies 0.35 eV outside the other functionals' range for this value, so the main value is unsure. In smaller compounds of transition metals where it did so, CCSD(T) usually lay towards the others. The double hybrid lies 1.14 eV outside the other functionals' range for this value. Either side may be wrong, as where one determinant describes a species badly.", "ωB97M-V": 8.2, "PBE0-D3(BJ)": 8.55, "r²SCAN-D4": 9.54, "B2GP-PLYP-D3(BJ)": 10.67}, {"member": "e⁻ + Ni(vtms)(CO)3 → Ni(CO)3⁺ + SiMe3(vinyl) + 2 e⁻ (L = vtms, vinyltrimethylsilane)", "note": "ωB97M-V lies 0.33 eV outside the other functionals' range for this value, so the main value is unsure. In smaller compounds of transition metals where it did so, CCSD(T) usually lay towards the others. The double hybrid lies 1.22 eV outside the other functionals' range for this value. Either side may be wrong, as where one determinant describes a species badly.", "ωB97M-V": 8.32, "PBE0-D3(BJ)": 8.65, "r²SCAN-D4": 9.64, "B2GP-PLYP-D3(BJ)": 10.86}, {"member": "e⁻ + Ni(C2Me2)(CO)3 → Ni(CO)3⁺ + MeC≡CMe + 2 e⁻ (L = C2Me2, 2-butyne)", "note": "ωB97M-V lies 0.33 eV outside the other functionals' range for this value, so the main value is unsure. In smaller compounds of transition metals where it did so, CCSD(T) usually lay towards the others. The double hybrid lies 1.17 eV outside the other functionals' range for this value. Either side may be wrong, as where one determinant describes a species badly.", "ωB97M-V": 8.1, "PBE0-D3(BJ)": 8.43, "r²SCAN-D4": 9.44, "B2GP-PLYP-D3(BJ)": 10.61}, {"member": "e⁻ + Ni(CO)4 → Ni(CO)3⁺ + CO + 2 e⁻ (L = CO, carbonyl)", "note": "ωB97M-V is 0.96 eV from CCSD(T) for this value, so the main value is unsure. CCSD(T) is unsure, since its triples move it by 1.55 eV for this value. Its own record has more doubts.", "ωB97M-V": 8.54, "PBE0-D3(BJ)": 8.99, "r²SCAN-D4": 10.04, "B2GP-PLYP-D3(BJ)": 11.23, "CCSD(T)": 9.5}, {"member": "e⁻ + Ni(CO)3(N2) → Ni(CO)3⁺ + N2 + 2 e⁻ (L = N2, dinitrogen)", "note": "ωB97M-V lies 0.38 eV outside the other functionals' range for this value, so the main value is unsure. In smaller compounds of transition metals where it did so, CCSD(T) usually lay towards the others. The double hybrid lies 1.14 eV outside the other functionals' range for this value. Either side may be wrong, as where one determinant describes a species badly.", "ωB97M-V": 7.75, "PBE0-D3(BJ)": 8.13, "r²SCAN-D4": 9.13, "B2GP-PLYP-D3(BJ)": 10.27}, {"member": "e⁻ + Ni(CO)3(CNMe) → Ni(CO)3⁺ + CNMe + 2 e⁻ (L = CNMe, methyl isocyanide)", "note": "ωB97M-V lies 0.45 eV outside the other functionals' range for this value, so the main value is unsure. In smaller compounds of transition metals where it did so, CCSD(T) usually lay towards the others. The double hybrid lies 1.28 eV outside the other functionals' range for this value. Either side may be wrong, as where one determinant describes a species badly.", "ωB97M-V": 8.67, "PBE0-D3(BJ)": 9.12, "r²SCAN-D4": 10.16, "B2GP-PLYP-D3(BJ)": 11.43}, {"member": "e⁻ + Ni(CO)3(PF3) → Ni(CO)3⁺ + PF3 + 2 e⁻ (L = PF3, trifluorophosphine)", "note": "ωB97M-V lies 0.36 eV outside the other functionals' range for this value, so the main value is unsure. In smaller compounds of transition metals where it did so, CCSD(T) usually lay towards the others. The double hybrid lies 1.19 eV outside the other functionals' range for this value. Either side may be wrong, as where one determinant describes a species badly.", "ωB97M-V": 8.64, "PBE0-D3(BJ)": 9.0, "r²SCAN-D4": 9.98, "B2GP-PLYP-D3(BJ)": 11.17}, {"member": "e⁻ + Ni(CO)3(PH3) → Ni(CO)3⁺ + PH3 + 2 e⁻ (L = PH3, phosphine)", "note": "ωB97M-V is 0.90 eV from CCSD(T) for this value, so the main value is unsure. CCSD(T) is unsure, since its triples move it by 1.49 eV for this value. Its own record has more doubts.", "ωB97M-V": 8.42, "PBE0-D3(BJ)": 8.83, "r²SCAN-D4": 9.77, "B2GP-PLYP-D3(BJ)": 11.04, "CCSD(T)": 9.32}, {"member": "e⁻ + Ni(CO)3(PMe3) → Ni(CO)3⁺ + PMe3 + 2 e⁻ (L = PMe3, trimethylphosphine)", "note": "ωB97M-V lies 0.44 eV outside the other functionals' range for this value, so the main value is unsure. In smaller compounds of transition metals where it did so, CCSD(T) usually lay towards the others. The double hybrid lies 1.30 eV outside the other functionals' range for this value. Either side may be wrong, as where one determinant describes a species badly.", "ωB97M-V": 8.87, "PBE0-D3(BJ)": 9.31, "r²SCAN-D4": 10.3, "B2GP-PLYP-D3(BJ)": 11.6}, {"member": "e⁻ + Ni(CO)3(NH3) → Ni(CO)3⁺ + NH3 + 2 e⁻ (L = NH3, ammine)", "note": "ωB97M-V is 0.89 eV from CCSD(T) for this value, so the main value is unsure. CCSD(T) is unsure, since its triples move it by 1.47 eV for this value. Its own record has more doubts.", "ωB97M-V": 8.11, "PBE0-D3(BJ)": 8.46, "r²SCAN-D4": 9.44, "B2GP-PLYP-D3(BJ)": 10.6, "CCSD(T)": 9.0}, {"member": "e⁻ + Ni(CO)3(NMe3) → Ni(CO)3⁺ + NMe3 + 2 e⁻ (L = NMe3, trimethylamine)", "note": "ωB97M-V lies 0.31 eV outside the other functionals' range for this value, so the main value is unsure. In smaller compounds of transition metals where it did so, CCSD(T) usually lay towards the others. The double hybrid lies 1.23 eV outside the other functionals' range for this value. Either side may be wrong, as where one determinant describes a species badly.", "ωB97M-V": 8.25, "PBE0-D3(BJ)": 8.57, "r²SCAN-D4": 9.59, "B2GP-PLYP-D3(BJ)": 10.82}, {"member": "e⁻ + Ni(CO)3(py) → Ni(CO)3⁺ + pyridine + 2 e⁻ (L = py, pyridine)", "note": "ωB97M-V lies 0.36 eV outside the other functionals' range for this value, so the main value is unsure. In smaller compounds of transition metals where it did so, CCSD(T) usually lay towards the others. The double hybrid lies 1.23 eV outside the other functionals' range for this value. Either side may be wrong, as where one determinant describes a species badly.", "ωB97M-V": 8.22, "PBE0-D3(BJ)": 8.57, "r²SCAN-D4": 9.61, "B2GP-PLYP-D3(BJ)": 10.83}, {"member": "e⁻ + Ni(CO)3(NCMe) → Ni(CO)3⁺ + MeCN + 2 e⁻ (L = NCMe, acetonitrile)", "note": "ωB97M-V lies 0.37 eV outside the other functionals' range for this value, so the main value is unsure. In smaller compounds of transition metals where it did so, CCSD(T) usually lay towards the others. The double hybrid lies 1.23 eV outside the other functionals' range for this value. Either side may be wrong, as where one determinant describes a species badly.", "ωB97M-V": 8.08, "PBE0-D3(BJ)": 8.45, "r²SCAN-D4": 9.47, "B2GP-PLYP-D3(BJ)": 10.71}, {"member": "e⁻ + Ni(CO)3(OH2) → Ni(CO)3⁺ + H2O + 2 e⁻ (L = OH2, aqua)", "note": "ωB97M-V is 0.78 eV from CCSD(T) for this value, so the main value is unsure. CCSD(T) is unsure, since its triples move it by 1.35 eV for this value. Its own record has more doubts.", "ωB97M-V": 7.74, "PBE0-D3(BJ)": 8.04, "r²SCAN-D4": 9.01, "B2GP-PLYP-D3(BJ)": 9.99, "CCSD(T)": 8.53}, {"member": "e⁻ + Ni(CO)3(thf) → Ni(CO)3⁺ + THF + 2 e⁻ (L = thf, tetrahydrofuran)", "note": "The double hybrid lies 1.12 eV outside the other functionals' range for this value. Either side may be wrong, as where one determinant describes a species badly.", "ωB97M-V": 7.94, "PBE0-D3(BJ)": 8.23, "r²SCAN-D4": 9.23, "B2GP-PLYP-D3(BJ)": 10.35}, {"member": "e⁻ + Ni(CO)3(SMe2) → Ni(CO)3⁺ + Me2S + 2 e⁻ (L = SMe2, dimethyl sulfide)", "note": "ωB97M-V lies 0.39 eV outside the other functionals' range for this value, so the main value is unsure. In smaller compounds of transition metals where it did so, CCSD(T) usually lay towards the others. The double hybrid lies 1.21 eV outside the other functionals' range for this value. Either side may be wrong, as where one determinant describes a species badly.", "ωB97M-V": 8.3, "PBE0-D3(BJ)": 8.7, "r²SCAN-D4": 9.68, "B2GP-PLYP-D3(BJ)": 10.89}], "agreement": {"margin": 0.05, "all methods": {"on_each_member's_sign": {"agree": 16, "disagree": 0}, "on_each_pair's_order": {"agree": 106, "disagree": 1, "too_close_to_tell": 13}}, "PBE0-D3(BJ) against ωB97M-V": {"on_each_member's_sign": {"agree": 16, "disagree": 0}, "on_each_pair's_order": {"agree": 109, "disagree": 0, "too_close_to_tell": 11}, "mean_difference": 0.368, "mean_absolute_difference_as_percent_of_the_mean_size": 4.4, "mean_absolute_difference_in_changes_between_members_as_percent_of_their_mean_size": 16.0}, "r²SCAN-D4 against ωB97M-V": {"on_each_member's_sign": {"agree": 16, "disagree": 0}, "on_each_pair's_order": {"agree": 107, "disagree": 1, "too_close_to_tell": 12}, "mean_difference": 1.37, "mean_absolute_difference_as_percent_of_the_mean_size": 16.6, "mean_absolute_difference_in_changes_between_members_as_percent_of_their_mean_size": 19.1}, "B2GP-PLYP-D3(BJ) against ωB97M-V": {"on_each_member's_sign": {"agree": 16, "disagree": 0}, "on_each_pair's_order": {"agree": 106, "disagree": 1, "too_close_to_tell": 13}, "mean_difference": 2.56, "mean_absolute_difference_as_percent_of_the_mean_size": 31.0, "mean_absolute_difference_in_changes_between_members_as_percent_of_their_mean_size": 38.1}, "CCSD(T) against ωB97M-V": {"on_each_member's_sign": {"agree": 4, "disagree": 0}, "on_each_pair's_order": {"agree": 6, "disagree": 0}, "mean_difference": 0.885, "mean_absolute_difference_as_percent_of_the_mean_size": 10.8, "mean_absolute_difference_in_changes_between_members_as_percent_of_their_mean_size": 19.2}}}, {"quantity": "the threshold at 0 K of dissociative attachment, with the electron on what remains, in eV", "methods_and_checks": ["A threshold is the least energy that an electron has to bring for the parts at rest, with no barrier or resonance calculated, and a negative one means that the step gives out energy. Single points in PySCF, in a triple-zeta basis with diffuse functions (quadruple zeta for CCSD(T)), on ωB97X-D3(BJ) structures, with a shared spin–orbit shift and, unless the value is vertical, zero-point energy. A member may never have been made. Each ion has the lowest form that any start reached. Other isomers weren't searched for, and may lie lower. Thresholds of attachment aren't checked against measurements."], "members": [{"member": "e⁻ + Ni(C2H4)(CO)3 → Ni(CO)3⁻ + C2H4 (L = C2H4, ethylene)", "note": "In the reference determinant of B2GP-PLYP-D3(BJ), Ni(CO)3⁻ is a mixture of spins (⟨S²⟩ is 0.99, against 0.75 for a pure doublet), which makes B2GP-PLYP-D3(BJ) less sure.", "ωB97M-V": -0.26, "PBE0-D3(BJ)": -0.51, "r²SCAN-D4": -0.59, "B2GP-PLYP-D3(BJ)": 0.22}, {"member": "e⁻ + Ni(vtms)(CO)3 → Ni(CO)3⁻ + SiMe3(vinyl) (L = vtms, vinyltrimethylsilane)", "note": "In the reference determinant of B2GP-PLYP-D3(BJ), Ni(CO)3⁻ is a mixture of spins (⟨S²⟩ is 0.99, against 0.75 for a pure doublet), which makes B2GP-PLYP-D3(BJ) less sure.", "ωB97M-V": -0.14, "PBE0-D3(BJ)": -0.4, "r²SCAN-D4": -0.48, "B2GP-PLYP-D3(BJ)": 0.41}, {"member": "e⁻ + Ni(C2Me2)(CO)3 → Ni(CO)3⁻ + MeC≡CMe (L = C2Me2, 2-butyne)", "note": "In the reference determinant of B2GP-PLYP-D3(BJ), Ni(CO)3⁻ is a mixture of spins (⟨S²⟩ is 0.99, against 0.75 for a pure doublet), which makes B2GP-PLYP-D3(BJ) less sure.", "ωB97M-V": -0.36, "PBE0-D3(BJ)": -0.62, "r²SCAN-D4": -0.68, "B2GP-PLYP-D3(BJ)": 0.16}, {"member": "e⁻ + Ni(CO)4 → Ni(CO)3⁻ + CO (L = CO, carbonyl)", "note": "The double hybrid lies 0.70 eV outside the other functionals' range for this value. Either side may be wrong, as where one determinant describes a species badly. In the reference determinant of B2GP-PLYP-D3(BJ), Ni(CO)3⁻ is a mixture of spins (⟨S²⟩ is 0.99, against 0.75 for a pure doublet), which makes B2GP-PLYP-D3(BJ) less sure.", "ωB97M-V": 0.09, "PBE0-D3(BJ)": -0.07, "r²SCAN-D4": -0.08, "B2GP-PLYP-D3(BJ)": 0.78, "CCSD(T)": 0.24}, {"member": "e⁻ + Ni(CO)3(N2) → Ni(CO)3⁻ + N2 (L = N2, dinitrogen)", "note": "In the reference determinant of B2GP-PLYP-D3(BJ), Ni(CO)3⁻ is a mixture of spins (⟨S²⟩ is 0.99, against 0.75 for a pure doublet), which makes B2GP-PLYP-D3(BJ) less sure.", "ωB97M-V": -0.71, "PBE0-D3(BJ)": -0.93, "r²SCAN-D4": -0.99, "B2GP-PLYP-D3(BJ)": -0.18}, {"member": "e⁻ + Ni(CO)3(CNMe) → Ni(CO)3⁻ + CNMe (L = CNMe, methyl isocyanide)", "note": "The double hybrid lies 0.78 eV outside the other functionals' range for this value. Either side may be wrong, as where one determinant describes a species badly. In the reference determinant of B2GP-PLYP-D3(BJ), Ni(CO)3⁻ is a mixture of spins (⟨S²⟩ is 0.99, against 0.75 for a pure doublet), which makes B2GP-PLYP-D3(BJ) less sure.", "ωB97M-V": 0.21, "PBE0-D3(BJ)": 0.06, "r²SCAN-D4": 0.04, "B2GP-PLYP-D3(BJ)": 0.99}, {"member": "e⁻ + Ni(CO)3(PF3) → Ni(CO)3⁻ + PF3 (L = PF3, trifluorophosphine)", "note": "In the reference determinant of B2GP-PLYP-D3(BJ), Ni(CO)3⁻ is a mixture of spins (⟨S²⟩ is 0.99, against 0.75 for a pure doublet), which makes B2GP-PLYP-D3(BJ) less sure.", "ωB97M-V": 0.18, "PBE0-D3(BJ)": -0.06, "r²SCAN-D4": -0.14, "B2GP-PLYP-D3(BJ)": 0.72}, {"member": "e⁻ + Ni(CO)3(PH3) → Ni(CO)3⁻ + PH3 (L = PH3, phosphine)", "note": "The double hybrid lies 0.63 eV outside the other functionals' range for this value. Either side may be wrong, as where one determinant describes a species badly. In the reference determinant of B2GP-PLYP-D3(BJ), Ni(CO)3⁻ is a mixture of spins (⟨S²⟩ is 0.99, against 0.75 for a pure doublet), which makes B2GP-PLYP-D3(BJ) less sure.", "ωB97M-V": -0.03, "PBE0-D3(BJ)": -0.23, "r²SCAN-D4": -0.35, "B2GP-PLYP-D3(BJ)": 0.6, "CCSD(T)": 0.06}, {"member": "e⁻ + Ni(CO)3(PMe3) → Ni(CO)3⁻ + PMe3 (L = PMe3, trimethylphosphine)", "note": "The double hybrid lies 0.74 eV outside the other functionals' range for this value. Either side may be wrong, as where one determinant describes a species badly. In the reference determinant of B2GP-PLYP-D3(BJ), Ni(CO)3⁻ is a mixture of spins (⟨S²⟩ is 0.99, against 0.75 for a pure doublet), which makes B2GP-PLYP-D3(BJ) less sure.", "ωB97M-V": 0.42, "PBE0-D3(BJ)": 0.26, "r²SCAN-D4": 0.18, "B2GP-PLYP-D3(BJ)": 1.15}, {"member": "e⁻ + Ni(CO)3(NH3) → Ni(CO)3⁻ + NH3 (L = NH3, ammine)", "note": "In the reference determinant of B2GP-PLYP-D3(BJ), Ni(CO)3⁻ is a mixture of spins (⟨S²⟩ is 0.99, against 0.75 for a pure doublet), which makes B2GP-PLYP-D3(BJ) less sure.", "ωB97M-V": -0.35, "PBE0-D3(BJ)": -0.6, "r²SCAN-D4": -0.68, "B2GP-PLYP-D3(BJ)": 0.16, "CCSD(T)": -0.26}, {"member": "e⁻ + Ni(CO)3(NMe3) → Ni(CO)3⁻ + NMe3 (L = NMe3, trimethylamine)", "note": "In the reference determinant of B2GP-PLYP-D3(BJ), Ni(CO)3⁻ is a mixture of spins (⟨S²⟩ is 0.99, against 0.75 for a pure doublet), which makes B2GP-PLYP-D3(BJ) less sure.", "ωB97M-V": -0.2, "PBE0-D3(BJ)": -0.49, "r²SCAN-D4": -0.53, "B2GP-PLYP-D3(BJ)": 0.38}, {"member": "e⁻ + Ni(CO)3(py) → Ni(CO)3⁻ + pyridine (L = py, pyridine)", "note": "The double hybrid lies 0.62 eV outside the other functionals' range for this value. Either side may be wrong, as where one determinant describes a species badly. In the reference determinant of B2GP-PLYP-D3(BJ), Ni(CO)3⁻ is a mixture of spins (⟨S²⟩ is 0.99, against 0.75 for a pure doublet), which makes B2GP-PLYP-D3(BJ) less sure.", "ωB97M-V": -0.24, "PBE0-D3(BJ)": -0.48, "r²SCAN-D4": -0.52, "B2GP-PLYP-D3(BJ)": 0.38}, {"member": "e⁻ + Ni(CO)3(NCMe) → Ni(CO)3⁻ + MeCN (L = NCMe, acetonitrile)", "note": "The double hybrid lies 0.63 eV outside the other functionals' range for this value. Either side may be wrong, as where one determinant describes a species badly. In the reference determinant of B2GP-PLYP-D3(BJ), Ni(CO)3⁻ is a mixture of spins (⟨S²⟩ is 0.99, against 0.75 for a pure doublet), which makes B2GP-PLYP-D3(BJ) less sure.", "ωB97M-V": -0.38, "PBE0-D3(BJ)": -0.6, "r²SCAN-D4": -0.65, "B2GP-PLYP-D3(BJ)": 0.26}, {"member": "e⁻ + Ni(CO)3(OH2) → Ni(CO)3⁻ + H2O (L = OH2, aqua)", "note": "In the reference determinant of B2GP-PLYP-D3(BJ), Ni(CO)3⁻ is a mixture of spins (⟨S²⟩ is 0.99, against 0.75 for a pure doublet), which makes B2GP-PLYP-D3(BJ) less sure.", "ωB97M-V": -0.71, "PBE0-D3(BJ)": -1.01, "r²SCAN-D4": -1.11, "B2GP-PLYP-D3(BJ)": -0.45, "CCSD(T)": -0.73}, {"member": "e⁻ + Ni(CO)3(thf) → Ni(CO)3⁻ + THF (L = thf, tetrahydrofuran)", "note": "In the reference determinant of B2GP-PLYP-D3(BJ), Ni(CO)3⁻ is a mixture of spins (⟨S²⟩ is 0.99, against 0.75 for a pure doublet), which makes B2GP-PLYP-D3(BJ) less sure.", "ωB97M-V": -0.52, "PBE0-D3(BJ)": -0.83, "r²SCAN-D4": -0.89, "B2GP-PLYP-D3(BJ)": -0.1}, {"member": "e⁻ + Ni(CO)3(SMe2) → Ni(CO)3⁻ + Me2S (L = SMe2, dimethyl sulfide)", "note": "In the reference determinant of B2GP-PLYP-D3(BJ), Ni(CO)3⁻ is a mixture of spins (⟨S²⟩ is 0.99, against 0.75 for a pure doublet), which makes B2GP-PLYP-D3(BJ) less sure.", "ωB97M-V": -0.15, "PBE0-D3(BJ)": -0.36, "r²SCAN-D4": -0.45, "B2GP-PLYP-D3(BJ)": 0.44}], "agreement": {"margin": 0.05, "all methods": {"on_each_member's_sign": {"agree": 4, "disagree": 11, "too_close_to_tell": 1}, "on_each_pair's_order": {"agree": 106, "disagree": 1, "too_close_to_tell": 13}}, "PBE0-D3(BJ) against ωB97M-V": {"on_each_member's_sign": {"agree": 13, "disagree": 2, "too_close_to_tell": 1}, "on_each_pair's_order": {"agree": 109, "disagree": 0, "too_close_to_tell": 11}, "mean_difference": -0.233, "mean_absolute_difference_as_percent_of_the_mean_size": 75.2, "mean_absolute_difference_in_changes_between_members_as_percent_of_their_mean_size": 15.2}, "r²SCAN-D4 against ωB97M-V": {"on_each_member's_sign": {"agree": 12, "disagree": 2, "too_close_to_tell": 2}, "on_each_pair's_order": {"agree": 108, "disagree": 1, "too_close_to_tell": 11}, "mean_difference": -0.298, "mean_absolute_difference_as_percent_of_the_mean_size": 96.4, "mean_absolute_difference_in_changes_between_members_as_percent_of_their_mean_size": 18.7}, "B2GP-PLYP-D3(BJ) against ωB97M-V": {"on_each_member's_sign": {"agree": 7, "disagree": 8, "too_close_to_tell": 1}, "on_each_pair's_order": {"agree": 107, "disagree": 1, "too_close_to_tell": 12}, "mean_difference": 0.567, "mean_absolute_difference_as_percent_of_the_mean_size": 183.2, "mean_absolute_difference_in_changes_between_members_as_percent_of_their_mean_size": 37.5}, "CCSD(T) against ωB97M-V": {"on_each_member's_sign": {"agree": 3, "disagree": 0, "too_close_to_tell": 1}, "on_each_pair's_order": {"agree": 6, "disagree": 0}, "mean_difference": 0.0775, "mean_absolute_difference_as_percent_of_the_mean_size": 29.7, "mean_absolute_difference_in_changes_between_members_as_percent_of_their_mean_size": 18.8}}}, {"quantity": "the threshold at 0 K of dissociative attachment, with the electron on what is lost, in eV", "methods_and_checks": ["A threshold is the least energy that an electron has to bring for the parts at rest, with no barrier or resonance calculated, and a negative one means that the step gives out energy. Single points in PySCF, in a triple-zeta basis with diffuse functions (quadruple zeta for CCSD(T)), on ωB97X-D3(BJ) structures, with a shared spin–orbit shift and, unless the value is vertical, zero-point energy. A member may never have been made. Each ion has the lowest form that any start reached. Other isomers weren't searched for, and may lie lower. Thresholds of attachment aren't checked against measurements."], "members": [{"member": "e⁻ + Ni(CO)3(CNMe) → Ni(CO)3 + CNMe⁻ (as loosely held pieces) (L = CNMe, methyl isocyanide)", "note": "CNMe⁻ has 1 stretched or broken N–C bond (3.40 Å). Without the long bond, its pieces are CN (Hirshfeld charge -0.92) and CH3 (Hirshfeld charge -0.08). So this value isn't comparable with an intact ion's.", "ωB97M-V": 1.33, "PBE0-D3(BJ)": 1.58, "r²SCAN-D4": 1.61, "B2GP-PLYP-D3(BJ)": 2.04}, {"member": "e⁻ + Ni(CO)3(PF3) → Ni(CO)3 + PF3⁻ (L = PF3, trifluorophosphine)", "ωB97M-V": 1.44, "PBE0-D3(BJ)": 1.35, "r²SCAN-D4": 1.5, "B2GP-PLYP-D3(BJ)": 1.94}], "agreement": {"margin": 0.05, "all methods": {"on_each_member's_sign": {"agree": 2, "disagree": 0}, "on_each_pair's_order": {"agree": 0, "disagree": 1}}, "PBE0-D3(BJ) against ωB97M-V": {"on_each_member's_sign": {"agree": 2, "disagree": 0}, "on_each_pair's_order": {"agree": 0, "disagree": 1}, "mean_difference": 0.08, "mean_absolute_difference_as_percent_of_the_mean_size": 12.3, "mean_absolute_difference_in_changes_between_members_as_percent_of_their_mean_size": 309.1}, "r²SCAN-D4 against ωB97M-V": {"on_each_member's_sign": {"agree": 2, "disagree": 0}, "on_each_pair's_order": {"agree": 0, "disagree": 1}, "mean_difference": 0.17, "mean_absolute_difference_as_percent_of_the_mean_size": 12.3, "mean_absolute_difference_in_changes_between_members_as_percent_of_their_mean_size": 200.0}, "B2GP-PLYP-D3(BJ) against ωB97M-V": {"on_each_member's_sign": {"agree": 2, "disagree": 0}, "on_each_pair's_order": {"agree": 0, "disagree": 1}, "mean_difference": 0.605, "mean_absolute_difference_as_percent_of_the_mean_size": 43.7, "mean_absolute_difference_in_changes_between_members_as_percent_of_their_mean_size": 190.9}}}]}